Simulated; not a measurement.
{"formula": "MgNi4Al8", "space_group": "I4/mmm", "property": "electric field gradients and quadrupole couplings", "method": {"name": "r²SCAN", "program": "our DFT code", "known_error": "In our tests on 74 crystals, 83 quadrupole couplings of various elements lay typically 10% from the measured ones, and within 25% four times in five, though small ones can be far off."}, "notes": ["The gradients are for atoms at rest. Vzz is the tensor's principal value of largest size. A coupling is the size of eQVzz/h, for the isotope's tabulated quadrupole moment Q (Stone, IAEA, INDC(NDS)-0833, 2021). A site's number counts its element's sites in the structure's order.", "The gradient at Ni is less sure than the known error says. In our repeats of gradients over 0.3 × 10²¹ V/m² that passed our other checks, our DFT code's and VASP's sizes differed by over a quarter at 17 of 48 sites of Ni and 12 of 44 of Ir, against 4% of all others."], "caution": "Some of these results are doubtful; see the notes after them.", "values": {"sites": {"Mg": {"Vzz_1e21_V_per_m2": 0.19, "asymmetry": 0.0, "isotope": "25Mg", "quadrupole_coupling_size_MHz": 0.925, "highest_NQR_line_MHz": 0.278}, "Ni": {"Vzz_1e21_V_per_m2": -3.12, "asymmetry": 0.14, "isotope": "61Ni", "quadrupole_coupling_size_MHz": 12.2, "highest_NQR_line_MHz": 6.13}, "Al1": {"Vzz_1e21_V_per_m2": 1.58, "asymmetry": 0.59, "Vzz_axis": "along c", "isotope": "27Al", "quadrupole_coupling_size_MHz": 5.59, "highest_NQR_line_MHz": 1.58}, "Al2": {"Vzz_1e21_V_per_m2": -2.39, "asymmetry": 0.84, "Vzz_axis": "at right angles to c", "isotope": "27Al", "quadrupole_coupling_size_MHz": 8.49, "highest_NQR_line_MHz": 2.3}}}, "structure": {"cell": {"a": 8.449, "c": 5.031}, "sites": [["Mg", "2a", 0, 0, 0], ["Ni", "8f", 0.25, 0.25, 0.25], ["Al", "8i", 0.3401, 0, 0], ["Al", "8j", 0.2782, 0.5, 0]], "relaxed_in": "r²SCAN", "starting_structure": "a calculated one from the Alexandria database"}, "ground_state": {"method": "r²SCAN", "program": "our DFT code", "energy_above_hull_meV_per_atom": 42, "magnetic_order": "none"}, "notes_on_the_results": {"notes": ["By Löwdin's projections, Al1's p orbital along the axis of Vzz holds 0.70 electrons, and the two across it 0.85 each on average; Al2's p orbital along the axis of Vzz holds 0.89 electrons, and the two across it 0.80 each on average. These counts move charge from anions to cations, so they compare only between sites with like neighbours, and to about 0.03 electron. In our tests an imbalance of under 0.2 electron followed the gradient poorly.", "At Mg and Ni, a coarser mesh of k-points may change the gradient by up to a quarter, or by 0.04 × 10²¹ V/m² where it is small.", "Where the asymmetry is near 1, Vzz's sign and axis say little."]}, "run_times": {"this_property": ["Our DFT code, r²SCAN single point with electric field gradients (13 atoms, 1,215 k-points): 8 s on 16 vCPUs (AMD EPYC).", "Our DFT code, r²SCAN single point with electric field gradients (13 atoms, 500 k-points): 15 s on 4 vCPUs (AMD EPYC).", "Our DFT code, r²SCAN single point (13 atoms, 500 k-points): 16 s on 4 vCPUs (AMD EPYC).", "Together these used 4.2 vCPU-minutes."]}}